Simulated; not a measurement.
{"formula": "CaAgBi", "space_group": "P6_3mc", "property": "piezoelectric response", "method": {"name": "r²SCAN+rVV10, from the Berry phases and stresses of strained cells, the Born charges and the vibrations at Γ, at 0 K, with the response to a field in r²SCAN", "program": "dft", "known_error": "In our tests of r²SCAN on three crystals like wurtzite, d₃₃ was 2 to 20% from the measured one, and a soft crystal's coefficients, or those whose electrons' and atoms' parts largely cancel, can be much further off."}, "notes": ["The coefficients are the independent ones of one domain, in Voigt's notation, with x along a and y in the plane of a and b. e is for a held strain, and d for a free crystal.", "The values leave out spin–orbit coupling."], "caution": "Some of these results are doubtful; see the notes after them.", "structure": {"cell": {"a": 4.826, "c": 7.762}, "sites": [["Ca", "2a", 0, 0, 0], ["Ag", "2b", "1/3", "2/3", 0.1833], ["Bi", "2b", "1/3", "2/3", 0.7842]], "relaxed_in": "r²SCAN+rVV10", "starting_structure": "a calculated one from the Materials Project"}, "values": {"largest_longitudinal_e_C_per_m2": null, "largest_longitudinal_d_pC_per_N": null, "largest_shear_d_pC_per_N": null, "size_of_hydrostatic_d_pC_per_N": null, "largest_longitudinal_g_mV_m_per_N": null, "largest_thickness_coupling_k2_percent": null, "largest_shear_thickness_coupling_k2_percent": null, "largest_clamped_film_e31f_C_per_m2": null, "largest_harvesting_figure_GPa": null, "e_C_per_m2": null, "d_pC_per_N": null}, "ground_state": {"method": "r²SCAN+rVV10", "program": "dft", "energy_above_hull_meV_per_atom": 0, "magnetic_order": "none"}, "notes_on_the_results": {"notes": ["The numbers that follow are only as calculated, and are too unsure to count as results. In r²SCAN+rVV10 the gap is only 0.10 eV, which is too small for us to rely on the response to a field. The response to a field didn't converge with the k-points. The DFT code puts the error of ε∞ at 4.1.", "Piezoelectric stress coefficients, with x along a and y in the plane of a and b: e₁₅ = −0.27, e₃₁ = −0.14 and e₃₃ = 0.29 C/m². Strain coefficients, for a free crystal, as calculated but too unsure to count: d₁₅ = −8.6, d₃₁ = −1.7 and d₃₃ = 4.7 pC/N.", "Elastic constants, with the atoms free and no field: C₁₁ = 97.9, C₁₂ = 52.7, C₁₃ = 25.6, C₃₃ = 79.7 and C₄₄ = 31.8 GPa.", "The longitudinal e is largest in size along c, at +0.29 C/m². Of that, +0.49 comes from the electrons with the atoms held, and −0.20 from the atoms' shifts, to which the vibration at 79 cm⁻¹ (69% Ag and 30% Bi, by kinetic energy) gives −0.16.", "A plate's most nearly longitudinal thickness vibration has a coupling k² of up to 0.4%, with the plate's normal along c. Along it, the static permittivity with the cell held is 31.1, and the stiffness against stretching is 80 GPa. A shear thickness vibration's k² is up to 0.9%, with the normal along any direction normal to c.", "In a film that its substrate holds in the plane, the transverse coefficient e₃₁,f, which is the charge on its faces for a stretch in the plane, is up to 0.36 C/m² in size, with the film's normal along any direction 57° from c. The harvesting figure e₃₁,f²/ε is up to 0.5 GPa, with the normal along any direction 57° from c, where the film's relative permittivity is 29.3.", "In size, the largest longitudinal d is 4.7 pC/N, along c. The largest voltage coefficient g of a plate with electrodes on its faces, which is d over the free crystal's permittivity, both along its normal, is 16.9 mV m/N, along c. The largest shear coefficient of any cut is 8.6 pC/N in size, with the field along any direction normal to c, and the shear in a plane that contains the field. The hydrostatic coefficient, which is the polarisation that an equal pressure on all sides gives, is 1.2 pC/N in size. For a field along the polar axis, in whichever sense gives the larger result, the least of the three principal strain coefficients is −1.7 pC/N.", "The remaining notes are on the crystal's structure and ground state.", "In r²SCAN+rVV10, a gap as narrow as this crystal's is often half the real one, or less."]}, "run_times": {"this_property": ["r²SCAN+rVV10 finite-difference Γ-point phonons with their ground state (6 atoms, 320 k-points): 43 s on 16 vCPUs (AMD EPYC).", "r²SCAN DFPT permittivity and Born charges with their ground state, 2 runs (6 atoms): 1.7 min (320 k-points, 2,560-point k-mesh for the field's response in a reduced basis) and 5.0 min (1,152 k-points, 4,800-point k-mesh for the field's response in a reduced basis) on 16 vCPUs (AMD EPYC).", "r²SCAN+rVV10 single point with Berry-phase polarisation, 3 runs (6 atoms, 600 k-points): 52 s each on 4 vCPUs (AMD EPYC), summing to 2.6 min.", "r²SCAN+rVV10 single point with Berry-phase polarisation, 2 runs (6 atoms, 600 k-points): 27 to 45 s each on 16 vCPUs.", "Together these used 2.5 vCPU-hours."]}}